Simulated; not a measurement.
{"formula": "NaCd2MoF8", "space_group": "Cmmm", "property": "relaxed structure and formation energy", "method": {"name": "r²SCAN+U (U = 2.7 eV on Mo)", "program": "dft", "known_error": "On oxides and halides with a U in our tests, it missed measured formation enthalpies by 0.03 eV per atom and volumes by 1% on average. Its competing phases and elements may have used any of our builds. Put on one zero, their energies agreed within 0.13 meV per atom in nine of ten, but about one magnetic run in fifty ended in another state."}, "notes": ["The hull is built from a list of measured and predicted phases of these elements, in the same method. Most of those were relaxed by a learned potential and then loosely by DFT, which in a few left the potential's cell as it was.", "The energies of the metals with a U, and of O₂, F₂ and Cl₂, each have a shift that is fitted to measured formation enthalpies.", "In our tests on fluorides of Cr and Co, the method favoured the metal's higher valence by about 0.2 eV per metal atom, which bears on the energy above the hull.", "A label such as F1 counts that element's sites, in the structure's order.", "The formation energy is relative to bcc Na, hcp Cd, Mo's fitted energy and F₂'s fitted energy.", "Our list of phases has no other structure of this formula, so none was compared.", "The gap in r²SCAN+U may be too narrow, but a U on Mo or W can also open a gap in a crystal that is really a metal.", "r²SCAN+U can choose the wrong magnetic order, or give one to a crystal that really has none."], "caution": "Some of these results are doubtful; see the notes after them.", "values": {"formation_energy_eV_per_atom": -2.672, "energy_above_hull_meV_per_atom": 28, "band_gap_eV": 2.85, "gap_is_direct": true, "least_direct_gap_eV": 2.85, "density_g_per_cm3": 4.67, "volume_Å3_per_atom": 14.69, "magnetic_order": "ferromagnetic", "kind_of_order_is_decided_in_this_method": false, "net_moment_μB_per_formula_unit": 3.0, "dimensions_of_bonding": 3, "is_polar": false, "nearest_neighbours_Å": {"Mo–F": 2.06, "Na–F": 2.17, "Cd–F": 2.19}, "neighbours": {"Na": "6 F (2 at 2.17 and 4 at 2.36 Å) [NaF₆ octahedron, angles 70 to 110°]", "Cd": "6 F (2 at 2.19, 2 at 2.22 and 2 at 2.30 Å) [CdF₆ octahedron, angles 78 to 102°]", "Mo": "6 F (4 at 2.06 and 2 at 2.09 Å) [MoF₆ octahedron, angles 83 to 97°]", "F1": "1 Na at 2.17 Å and 2 Cd at 2.19 Å", "F2": "1 Mo at 2.09 Å and 2 Cd at 2.30 Å", "F3": "1 Mo at 2.06 Å, 1 Cd at 2.22 Å and 1 Na at 2.36 Å"}, "shortest_distances_of_other_pairs_Å": {"Cd–Cd": 3.4, "Na–Mo": 3.48, "Na–Cd": 3.93, "Cd–Mo": 3.97}, "lowest_mixture_of_other_formulas": [{"formula": "CdF2", "space_group": "Fm-3m", "share_of_atoms": 0.5, "formation_energy_eV_per_atom": -2.509, "structure_is_from": "the Materials Project"}, {"formula": "NaMoF4", "space_group": "P2_1/c", "share_of_atoms": 0.5, "formation_energy_eV_per_atom": -2.89, "structure_is_by_analogy": true}], "energy_above_that_mixture_meV_per_atom": 28}, "structure": {"cell": {"a": 7.086, "b": 7.143, "c": 6.967}, "sites": [["Na", "2a", 0, 0, 0], ["Cd", "4l", 0, 0.5, 0.2439], ["Mo", "2d", 0, 0, 0.5], ["F", "4g", 0.3062, 0, 0], ["F", "4h", 0.2954, 0, 0.5], ["F", "8n", 0, 0.1903, 0.2776]], "relaxed_in": "r²SCAN+U (U = 2.7 eV on Mo)", "before_relaxation": {"source": "a calculated one from the Alexandria database", "space_group": "P2/m", "cell": {"a": 4.527, "b": 7.252, "c": 5.368, "beta": 90.99}, "sites": [["Na", "1a", 0, 0, 0], ["Cd", "2l", 0.5, 0.2423, 0.5], ["Mo", "1b", 0, 0.5, 0], ["F", "2m", 0.3714, 0, 0.2687], ["F", "2n", 0.3612, 0.5, 0.2568], ["F", "4o", 0.1282, 0.2784, 0.7724]]}}, "notes_on_the_results": {"notes": ["DFT reaches this structure both by itself and after a learned potential has taken the relaxation's first steps. No distortion of lower symmetry was looked for, except any that an order of spins or orbitals brings, so the crystal may be unstable against one.", "The lowest orders that were compared lie within 1 meV per magnetic atom of each other, so in this method the crystal would order only below about 10 K, if at all, unless other pairs of spins couple more strongly.", "The crystal's relaxation began in space group P2/m with 12 atoms in the primitive cell, and ended within 0.03 Å of the higher symmetry of space group Cmmm.", "Through its 6 F, Na shares edges with 2 Mo, and corners with 8 Cd. Through its 6 F, Cd shares edges with 2 Cd, and corners with 4 Na and 4 Mo. Through its 6 F, Mo shares edges with 2 Na, and corners with 8 Cd.", "The magnetic order is undecided, since the lowest states are too close to rank with confidence.", "The gap depends on the order: in r²SCAN+U and on the same k-points, another state, with opposed spins and no net moment, has a gap that is 0.07 eV wider.", "Occupations of the d shells' natural orbitals, out of 1 for each spin, with U = 2.7 eV on Mo: Mo, majority 0.98 × 3, 0.23, 0.22 and minority 0.20, 0.19, 0.09 × 2, 0.08.", "The band gap is direct, at Γ. Both edges of the gap belong to the majority spin."]}, "run_times": {"relaxation_and_ground_state": ["The learned potential PET-MAD, first guess at the structure, which DFT may not use (12 atoms): 12 s on 4 vCPUs (Intel Xeon).", "r²SCAN+U single point, 13 runs: from 13 s (12 atoms, 36 k-points, spin-polarised, light settings) to 49 s (12 atoms, 120 k-points, spin-polarised, light settings) on 4 vCPUs (Intel Xeon), summing to 5.8 min.", "r²SCAN+U single point, 3 runs (24 atoms, spin-polarised, light settings): from 10 s (60 k-points) to 20 s (63 k-points) on 16 vCPUs (Intel Xeon), summing to 42 s.", "r²SCAN+U relaxation, 7 runs (spin-polarised): from 10 s (12 atoms, 36 k-points, 2 steps) to 27 s (24 atoms, 30 k-points, 8 steps) on 16 vCPUs, summing to 2.2 min.", "r²SCAN+U single point with band energies, 2 runs (12 atoms, 240 k-points, spin-polarised): 18 s (bands at 5 k-points) and 23 s (bands at 123 k-points) on 16 vCPUs (Intel Xeon).", "Together these used 82 vCPU-minutes."]}}